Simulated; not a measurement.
{"formula": "MnFe2B4", "space_group": "Immm", "property": "magnetocrystalline anisotropy and orbital moments", "method": {"name": "r²SCAN with spin–orbit coupling, in the projected form, by second variation, summed by tetrahedra, without the spins' canting", "program": "dft", "known_error": "On 20 ferromagnetic metals in our tests, given their measured structures and orders, it had the measured easy direction for 16 and the anisotropy constant within a factor of two for 10, but another order can reverse its sign. r²SCAN has no unique form for spins that can tilt. On 60 random magnets with small cells, in the DFT code but with smearing, older PAW data and coarser k-meshes, the spin–orbit part in its multicollinear form, which we trust less, differed from the projected form's by a median of 21%, and had the other sign for 6."}, "notes": ["The anisotropy is for 0 K, and includes the dipolar energy. We haven't tested the orbital moments against measurements.", "The remaining notes are on the crystal's structure and ground state.", "r²SCAN puts the magnetic metals Cr, Fe and Co too low in energy beside many of their compounds, so one that has been made can seem unstable, most of all where that element is among its competing phases.", "r²SCAN can give a metal moments that are too large, or that the real one lacks, and can choose the wrong order."], "caution": "The crystal's structure or ground state is in some doubt; see the notes after the results.", "values": {"anisotropy_constant_MJ_per_m3": 0.7, "anisotropy_energy_meV_per_magnetic_atom": 0.081, "easy_axis": "b", "hard_axis": "[1 0 −0.05]", "direction_is_clear_of_the_k_point_error": true, "orbital_moments_μB": {"spins along b": {"Mn": 0.009, "Fe": 0.04}, "spins along [0.89 0 1]": {"Mn": 0.002, "Fe": 0.031}}}, "structure": {"cell": {"a": 2.916, "b": 2.962, "c": 12.841}, "sites": [["Mn", "2a", 0, 0, 0], ["Fe", "4j", 0.5, 0, 0.3146], ["B", "4i", 0, 0, 0.4327], ["B", "4j", 0.5, 0, 0.1422]], "relaxed_in": "r²SCAN", "starting_structure": "a calculated one from the Alexandria database"}, "ground_state": {"method": "r²SCAN", "program": "dft", "energy_above_hull_meV_per_atom": 31, "magnetic_order": "antiferromagnetic"}, "notes_on_the_results": {"notes": ["In the calculated order, spins are opposed in half of the Fe–Fe pairs at 2.66 Å and in none of the Fe–Mn pairs at 2.80 Å. The real crystal's pattern can be another.", "Spin–orbit coupling is added to the collinear state by second variation. In r²SCAN the spin moments within atomic spheres are Mn ±2.41, Fe ±2.06 μB. The magnetic atoms are taken to be those of Mn and Fe.", "The easiest direction is b. Spins along [0.89 0 1] cost 0.081 meV per magnetic atom more, and along [1 0 −0.05], the hardest, 0.204. The barrier between the first two is K = 0.70 MJ/m³, to within about 0.01 from the k-points and how they are summed. The order has less symmetry than the crystal, and this is for the domain whose spins are reversed by the shortest step along [1 1 −1] and kept by that along [111].", "In meV per magnetic atom, the energy along [0.89 0 1] less that along b is made of +0.079 from spin–orbit coupling in second variation with smearing, +0.002 from removing the smearing and +0.001 from the dipolar fields between the atoms (without a sample's shape). Half the change in each element's spin–orbit energy is Mn +0.008, Fe +0.070, B +0.000. That splits what two elements cause together equally between them, and would add up to the first part if second order were exact.", "Orbital moments are means over a site's atoms, projected on orthogonalised (Löwdin) atomic orbitals, in second variation, and positive where parallel to the atom's spin.", "The dipolar part is summed over the spin density of the run without spin–orbit coupling. It leaves out each atom's field on itself, taking an atom to be all the points that lie nearest to it.", "In its projected form, r²SCAN sees the spin density only along the direction that is being tested, so a tilt of the spins away from that direction has no exchange field. Symmetry lets the spins cant when they lie along some of these directions. The projected form leaves out the energy of that canting, which can exceed the whole anisotropy, and reverse its sign.", "The finest k-mesh has 3,240 points. The directions' energies are summed on it by tetrahedra, which have no smearing but converge more slowly with the k-mesh. The density, the spin and orbital moments and the elements' shares have a Gaussian smearing of 0.1 eV. The PAW data and the cutoff, of 561 eV, are the defaults of the DFT code.", "The remaining notes are on the crystal's structure and ground state.", "In its magnetic order, a distortion strains the crystal by up to 0.3% and shifts atoms by up to 0.03 Å, which is averaged out in the structure that is given."]}, "run_times": {"this_property": ["r²SCAN single point (14 atoms, 405 k-points, spin-polarised): 70 s on 4 vCPUs (Intel Xeon).", "NumPy and SciPy, dipolar sum over the spin density: 12 s on 4 vCPUs (Intel Xeon).", "r²SCAN single point with force-theorem magnetic anisotropy, continued from the converged state (14 atoms, 405 k-points, 3,240-point k-mesh for the non-self-consistent bands, spin-polarised): 13 min on 4 vCPUs (Intel Xeon).", "Together these used 58 vCPU-minutes."]}}